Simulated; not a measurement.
{"formula": "AgAlP2S6", "space_group": "Fdd2", "property": "electronic permittivity and Born charges", "method": {"name": "HSE06 perturbation theory, with the ions held, on the structure from r²SCAN", "program": "dft", "known_error": "In our tests of HSE06 on 19 crystals without moments, the electronic permittivity was typically 2% from the measured one, and at worst 35% too low."}, "notes": ["The indices and the reflectance, at normal incidence, hold well below the gap and above the vibrations, and the polarisability is by Clausius and Mossotti's relation. A single permittivity is a mean over directions, and the single index and the reflectance follow from the mean electronic permittivity. The principal indices are listed lowest first, and the birefringence is their spread.", "Tensors have x along a and y in the plane of a and b, and a Born tensor is that of the atom at its site's listed position, with a row for each direction of the field. An element's sites are numbered in the structure's order.", "The structure's stability wasn't tested in HSE06.", "The remaining notes are on the crystal's structure and ground state.", "r²SCAN puts Cu's and Ag's filled d levels too high, so such a compound's gap is typically 0.6 to 1.1 eV too narrow, and can close."], "caution": "Some of these results are doubtful; see the notes after them.", "values": {"electronic_permittivity": 4.88, "refractive_index": 2.21, "principal_refractive_indices": [2.064, 2.188, 2.363], "birefringence": 0.299, "reflectance_below_the_gap": 0.142, "electronic_polarisability_Å3_per_formula_unit": 30.1, "electronic_permittivity_tensor": [[4.26, 0, 0], [0, 4.79, 0], [0, 0, 5.58]], "born_charges_e": [{"site": "Ag", "mean": 1.36, "tensor": [[1.26, -0.41, 0], [-0.47, 1.37, 0], [0, 0, 1.47]]}, {"site": "Al", "mean": 2.98, "tensor": [[2.38, 1.09, 0], [0.88, 2.75, 0], [0, 0, 3.8]]}, {"site": "P", "mean": 2.07, "tensor": [[1.26, -0.05, -0.25], [0.2, 2.12, 1.21], [0.05, 0.55, 2.83]]}, {"site": "S1", "mean": -1.35, "tensor": [[-0.88, -0.31, 0.43], [-0.24, -1.26, 0.25], [0.42, 0.15, -1.9]]}, {"site": "S2", "mean": -1.43, "tensor": [[-1.06, 0.12, 0.15], [0.16, -1.11, -0.54], [0.03, -0.41, -2.14]]}, {"site": "S3", "mean": -1.46, "tensor": [[-1.14, 0.14, 0.59], [0.08, -1.82, -0.52], [0.36, -0.39, -1.42]]}]}, "structure": {"cell": {"a": 7.941, "b": 10.835, "c": 20.786}, "sites": [["Ag", "8a", 0, 0, 0], ["Al", "8a", 0, 0, 0.3304], ["P", "16b", 0.1132, 0.4408, 0.671], ["S", "16b", 0.0054, 0.2762, 0.8421], ["S", "16b", 0.0205, 0.2442, 0.5043], ["S", "16b", 0.0297, 0.265, 0.6643]], "relaxed_in": "r²SCAN", "starting_structure": "a guess, made by putting other elements into another crystal's structure, and relaxing or resizing it with learned potentials"}, "ground_state": {"method": "r²SCAN", "program": "dft", "energy_above_hull_meV_per_atom": 0, "magnetic_order": "none"}, "notes_on_the_results": {"notes": ["Those differ slightly, which adds to the error of any difference between the runs, and can by itself fail a check.", "The field's k-mesh was a little too coarse. So HSE06's response is corrected by two thirds of the change that r²SCAN shows from that mesh to a converged one, since HSE06's electronic permittivity changed by about that share in our tests. Uncorrected, the mean electronic permittivity is 4.80.", "The remaining notes are on the crystal's structure and ground state.", "Only estimates put some other structures of this formula higher, so one may still be lower. They rest on stored DFT results in the DFT code's r²SCAN+rVV10, shifted by a fit to the scale of the DFT code's r²SCAN. Only the shift depends on structures that a learned potential relaxed."]}, "run_times": {"this_property": ["HSE06 single point (20 atoms, 15 k-points): 31 s on 16 vCPUs (Intel Xeon).", "HSE06 DFPT permittivity and Born charges with their ground state (20 atoms, 15 k-points): 17 min on 32 vCPUs (Intel Xeon).", "r²SCAN DFPT permittivity and Born charges with their ground state (20 atoms, 15 k-points): 59 s on 16 vCPUs (Intel Xeon).", "r²SCAN DFPT permittivity and Born charges with their ground state (20 atoms, 32 k-points, further k-points of its own for the field's response): 85 s on 16 vCPUs (Intel Xeon).", "Together these used 9.7 vCPU-hours."]}}